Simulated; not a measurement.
{"formula": "K(NH3)2I", "space_group": "C2/c", "property": "Bader charges", "method": {"name": "r²SCAN+rVV10, with Bader's analysis of the density", "program": "our DFT code", "known_error": "In our tests on over 100 crystals, our DFT code's and VASP's mean charges of an element differed by 0.01 e in the median, and by about 0.3 e at most, in perchlorates, where our DFT code's match a calculation with all the electrons."}, "notes": ["A Bader charge is not an oxidation state: in a salt it's usually smaller, and in an alloy it also counts how the atoms share the space.", "Our own script averages the atoms' charges, and gives any maximum of the density on a bond between two like atoms of a non-metal or metalloid to those atoms.", "The values leave out spin–orbit coupling.", "The remaining notes are on the crystal's structure and ground state.", "The gap in r²SCAN+rVV10 is typically 20 to 30% too narrow, by our tests.", "With spin–orbit coupling a gap in r²SCAN+rVV10 is usually too narrow, so it needn't be nearer the real one than the gap without."], "structure": {"cell": {"a": 6.578, "b": 14.407, "c": 6.897, "beta": 120.76}, "sites": [["K", "4e", 0, 0.0028, 0.25], ["N", "8f", 0.1832, 0.1445, 0.6005], ["H", "8f", 0.0719, 0.1986, 0.5737], ["H", "8f", 0.2306, 0.34, 0.4831], ["H", "8f", 0.1923, 0.3531, 0.232], ["I", "4e", 0, 0.6146, 0.25]], "relaxed_in": "r²SCAN+rVV10", "starting_structure": "a calculated one from the Alexandria database"}, "values": {"mean_charges_e": {"K": 0.84, "N": -1.18, "H": 0.38, "I": -0.76}, "mean_basin_volumes_Å3": {"K": 20.4, "N": 18.9, "H": 4.4, "I": 55.4}}, "ground_state": {"method": "r²SCAN+rVV10", "program": "our DFT code", "energy_above_hull_meV_per_atom": 6, "magnetic_order": "none"}, "run_times": {"this_property": ["Our DFT code, r²SCAN+rVV10 single point with Bader charges (20 atoms, 160 k-points): 12 s on 16 vCPUs (Intel Xeon)."]}}